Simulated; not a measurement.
{"material": "amorphous Mo₇₀W₃₀", "family": "amorphous metals", "design": {"base": "Mo", "second": "W", "second_percent": 30, "third": null, "third_percent": 0, "fourth": null, "fourth_percent": 0}, "nominal_atomic_percent": {"Mo": 70.0, "W": 30.0}, "method": "One cell of this glass, which learned potentials quenched from the melt and DFT then relaxed. One cell's values scatter about the glass's. So fast a quench leaves more disorder than a real glass has, and the composition may really crystallise or unmix. VASP then calculated the cells in r²SCAN at one k-point, without spin. A cell counts as relaxed if no force is over 0.15 eV/Å. For the moduli, our DFT code relaxed the atoms of this cell further, to a tolerance of 0.01 eV/Å, in r²SCAN at one k-point, at VASP's volume and with spin treated as in VASP. Atoms moved by up to 0.74 Å, so the moduli are of a slightly different structure from the other values'. Our DFT code then relaxed the atoms again under each of six strains, at ±1%. A cell gives no moduli if an atom then moves by over 0.15 Å. One k-point is coarse for a metal, so a finer mesh could move the moduli either way. The moduli are Voigt's averages, an upper bound. Neighbours are counted within the mean of their solid-angle shells, and their means are over the atoms. The mean bond length averages each kind of bond's median. The formation energy is from the elements' crystals and molecules, whose runs had their own cutoff and k-meshes, with no correction.", "check_against_measurements": {"summary": "Against measurements on amorphous metals, this method's mean error, and its root-mean-square error in a change, were: density 3% high and 9% (31 cases); Young's modulus 9% low and 17% (58 cases, and 2 with no value). Over amorphous materials of all sorts, they were 1% high and 2% for 50 bond lengths, and 1% high and 13% for 53 coordination numbers. No formation energy or thermal conductivity was compared. Magnetisations were compared almost only for alloys rich in Fe, Co and Ni. The spins start parallel, so a dilute alloy can keep a moment here and really be no ferromagnet, as Co₄₅Y₅₅ did, with 0.12 T. Moduli for which DFT relaxed the atoms under strain, as here, weren't compared with measurements. In those that were, a learned potential proposed how the atoms shift, which relaxes them less fully, and so gives stiffer values. So this record's method is probably further below measured moduli, on average, than that comparison shows.", "properties": {"density": {"bar": "missed, with an error in a change of 9%, against a bar of 5.5% and 80% for predicting no change", "least_change_taken_as_resolved": "10%"}, "Young's modulus": {"bar": "unchecked", "least_change_taken_as_resolved": "22%"}}}, "atoms_in_the_cell": {"Mo": 70, "W": 30}, "density_g_per_cm3": 12.514, "youngs_modulus_gpa": 170.757, "mean_coordination": 12.98, "mean_bond_length_angstrom": 2.895, "formation_energy_ev_per_atom": 0.35, "bulk_modulus_gpa": 255.038, "shear_modulus_gpa": 61.494, "failures": [], "structure_from_the_learned_potential": {"cubic_cell_side_angstrom": 11.746, "positions_angstrom": {"Mo": [[8.926, 9.527, 3.43], [8.977, 6.953, 1.895], [5.817, 3.43, 7.545], [9.314, 9.641, 8.985], [8.874, 7.341, 10.352], [11.604, 7.631, 9.33], [0.115, 10.399, 7.76], [4.263, 4.365, 9.985], [6.634, 2.565, 10.247], [5.565, 9.478, 4.352], [0.015, 8.571, 2.081], [5.706, 2.14, 5.046], [4.477, 7.134, 4.92], [3.096, 1.786, 3.634], [8.25, 11.665, 2.081], [8.929, 0.065, 7.104], [5.136, 3.342, 2.752], [11.281, 9.721, 10.881], [11.253, 5.776, 2.835], [5.774, 0.743, 2.687], [0.433, 1.257, 3.848], [7.274, 11.545, 4.78], [1.759, 4.178, 3.5], [9.343, 9.49, 6.125], [11.714, 2.998, 9.056], [4.426, 1.52, 9.263], [7.263, 7.578, 5.753], [8.397, 4.912, 11.507], [3.57, 8.373, 2.287], [3.863, 11.212, 1.797], [0.128, 3.714, 0.429], [1.683, 0.214, 5.835], [11.589, 10.137, 4.768], [2.844, 6.915, 8.942], [9.576, 2.479, 10.911], [11.032, 1.424, 6.575], [1.7, 10.362, 0.603], [1.265, 3.19, 6.053], [2.812, 3.896, 8.069], [2.182, 9.568, 9.336], [1.404, 5.284, 10.517], [5.439, 7.246, 9.986], [6.98, 5.22, 9.506], [6.241, 0.941, 7.361], [0.237, 0.8, 11.164], [3.113, 11.726, 10.758], [7.438, 2.325, 0.933], [10.929, 6.604, 0.147], [9.611, 4.159, 1.786], [10.625, 3.256, 4.19], [9.195, 11.624, 11.494], [6.342, 4.854, 4.912], [10.262, 7.681, 4.481], [7.574, 0.205, 9.467], [7.925, 5.19, 7.188], [1.913, 10.627, 3.394], [7.28, 7.896, 8.236], [10.315, 4.063, 6.868], [7.149, 9.477, 10.833], [9.181, 9.175, 0.696], [3.618, 1.83, 6.58], [3.889, 4.212, 5.295], [5.261, 10.203, 9.284], [4.407, 11.464, 5.132], [7.938, 2.508, 3.438], [7.16, 4.935, 2.342], [3.466, 11.025, 7.642], [6.387, 9.723, 1.799], [6.711, 7.374, 3.315], [10.201, 5.058, 9.597]], "W": [[0.568, 5.506, 7.944], [2.21, 2.596, 10.574], [10.498, 0.455, 9.181], [6.684, 10.179, 7.033], [10.373, 1.725, 1.716], [1.562, 7.452, 3.97], [1.595, 1.091, 8.425], [11.095, 11.057, 1.934], [8.28, 2.578, 5.899], [4.324, 5.826, 2.684], [5.151, 5.887, 7.435], [8.703, 2.694, 8.45], [1.635, 7.987, 11.384], [5.691, 4.617, 0.265], [6.404, 7.249, 0.74], [0.415, 8.092, 6.683], [2.954, 3.928, 1.0], [4.273, 9.228, 11.542], [2.599, 9.267, 5.646], [11.694, 5.632, 5.359], [9.822, 6.925, 7.285], [8.905, 5.31, 4.592], [4.489, 1.988, 0.432], [1.691, 1.35, 1.417], [4.558, 8.435, 7.279], [2.497, 6.175, 6.242], [3.747, 6.491, 11.741], [9.735, 0.471, 4.339], [1.645, 6.159, 1.535], [5.969, 11.708, 11.633]]}}, "structure_relaxed_by_dft": {"cubic_cell_side_angstrom": 11.752, "positions_angstrom": {"Mo": [[8.933, 9.475, 3.385], [8.993, 6.962, 1.881], [5.845, 3.415, 7.598], [9.305, 9.642, 9.11], [8.819, 7.286, 10.308], [11.648, 7.746, 9.324], [11.496, 10.369, 7.71], [4.237, 4.283, 10.006], [6.634, 2.514, 10.343], [5.724, 9.584, 4.043], [11.674, 8.534, 2.004], [5.686, 2.132, 5.116], [4.652, 7.074, 4.897], [3.054, 1.756, 3.658], [8.243, 11.648, 2.208], [8.875, 0.17, 7.212], [5.075, 3.294, 2.795], [11.273, 9.865, 10.843], [11.333, 5.802, 2.86], [5.775, 0.696, 2.708], [0.456, 1.2, 3.918], [7.367, 11.686, 4.932], [1.739, 4.109, 3.522], [9.317, 9.629, 6.116], [11.693, 3.076, 9.077], [4.369, 1.505, 9.212], [7.298, 7.653, 5.762], [8.354, 4.916, 11.557], [3.738, 8.334, 2.251], [3.896, 11.119, 1.742], [0.092, 3.698, 0.404], [1.555, 11.704, 5.89], [11.648, 9.941, 4.641], [2.819, 6.8, 9.018], [9.566, 2.576, 10.942], [11.048, 1.573, 6.638], [1.643, 10.362, 0.593], [1.269, 3.262, 6.051], [2.785, 3.854, 8.053], [2.121, 9.616, 9.344], [1.382, 5.253, 10.551], [5.408, 7.271, 9.939], [6.902, 5.212, 9.56], [6.15, 0.899, 7.397], [0.156, 0.858, 11.258], [3.082, 11.73, 10.729], [7.459, 2.294, 1.014], [10.927, 6.603, 0.122], [9.635, 4.187, 1.829], [10.617, 3.255, 4.216], [9.098, 11.673, 11.537], [6.397, 4.861, 4.979], [10.292, 7.728, 4.568], [7.529, 0.178, 9.459], [8.003, 5.35, 7.254], [1.888, 10.622, 3.271], [7.227, 7.974, 8.226], [10.332, 4.148, 6.892], [7.106, 9.426, 10.789], [9.215, 9.21, 0.644], [3.503, 1.719, 6.56], [3.928, 4.198, 5.341], [5.21, 10.228, 9.216], [4.439, 11.508, 5.018], [7.918, 2.504, 3.479], [7.166, 4.87, 2.4], [3.389, 10.886, 7.559], [6.453, 9.651, 1.602], [6.759, 7.348, 3.305], [10.25, 5.118, 9.593]], "W": [[0.598, 5.623, 7.921], [2.173, 2.564, 10.577], [10.461, 0.536, 9.203], [6.565, 10.153, 6.86], [10.374, 1.712, 1.814], [1.578, 7.463, 3.92], [1.46, 1.06, 8.421], [11.049, 11.04, 1.946], [8.274, 2.686, 5.944], [4.303, 5.775, 2.705], [5.133, 5.837, 7.457], [8.66, 2.753, 8.482], [1.65, 7.981, 11.347], [5.67, 4.53, 0.313], [6.491, 7.118, 0.692], [1.204, 8.406, 6.892], [2.925, 3.898, 1.013], [4.276, 9.194, 11.489], [3.062, 9.259, 5.189], [0.004, 5.723, 5.382], [9.951, 7.111, 7.376], [8.954, 5.355, 4.644], [4.442, 1.951, 0.442], [1.675, 1.348, 1.45], [4.316, 8.324, 7.401], [2.56, 6.222, 6.164], [3.778, 6.465, 0.009], [9.813, 0.445, 4.472], [1.68, 6.171, 1.51], [5.926, 11.712, 11.582]]}}, "run_times": ["tight r²SCAN relaxation in our DFT code, 5 runs (100 atoms): 23 to 110 s each on 16 vCPUs (AMD EPYC, Intel Xeon).", "r²SCAN relaxations in our DFT code at a strain of each sign, 28 runs (100 atoms): 62 to 224 s each on 16 vCPUs (AMD EPYC, Intel Xeon)."]}